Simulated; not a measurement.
{"formula": "Al3AsTe3", "space_group": "Cm", "property": "large polarons", "method": {"name": "r²SCAN+rVV10, by Fröhlich's model and Feynman's solution of it, from the band masses, the Born charges and the vibrations at Γ, with the response to a field in r²SCAN", "program": "dft", "known_error": "In our tests on six simple semiconductors and halides, the electrons' coupling lay within 20% of the value that follows from measurements in five (listed by Devreese, arXiv:cond-mat/0004497) and was half of it in CuCl (whose measured phonon we took from memory), and holes, edges of d or f bands and compounds of Pb, Bi or Po weren't tested."}, "notes": ["Spin–orbit coupling is left out. Where an edge is made of the levels of As or Te, other than s levels, it can change that carrier's mass severalfold, and the other values change with the mass.", "Masses are in electron masses, at the polar phonons' energy from each band edge, and α is the Fröhlich coupling. The model leaves out short-range forces, which can trap a carrier whatever its α.", "Here k is in the reciprocal vectors of the cell that is given.", "The remaining notes are on the crystal's structure and ground state.", "Without spin–orbit coupling, a narrow gap in r²SCAN+rVV10 of a compound of Sb, Te, Hg or Tl can be too wide as well as too narrow."], "caution": "Some of these results are doubtful; see the notes after them.", "structure": {"cell": {"a": 13.712, "b": 4.106, "c": 7.215, "beta": 99.01}, "sites": [["Al", "2a", 0, 0, 0], ["Al", "2a", 0.2459, 0, 0.7811], ["Al", "2a", 0.4973, 0, 0.5325], ["As", "2a", 0.4299, 0, 0.8302], ["Te", "2a", 0.1869, 0, 0.0964], ["Te", "2a", 0.6904, 0, 0.554], ["Te", "2a", 0.9228, 0, 0.3243]], "relaxed_in": "r²SCAN+rVV10", "starting_structure": "a guess, made by putting other elements into a known structure and scaling its cell"}, "values": {"electron_frohlich_coupling": 0.419, "electron_polaron_binding_meV": 14, "electron_polaron_mass_m_e": 0.38, "hole_frohlich_coupling": 0.607, "hole_polaron_binding_meV": 21, "hole_polaron_mass_m_e": 0.86, "mean_longitudinal_polar_phonon_meV": 33}, "ground_state": {"method": "r²SCAN+rVV10", "program": "dft", "energy_above_hull_meV_per_atom": 23, "magnetic_order": "none"}, "notes_on_the_results": {"notes": ["ε∞ is 7.77 and ε₀ is 10.0, and 1/ε∞ − 1/ε₀, as a mean over directions, is 0.0289. The longitudinal polar modes that screen most lie between 16 and 48 meV. One mean stands for them only roughly.", "Electrons, at the zone-boundary point k = (0.5, 0.5, −0.5): the conductivity mass is 0.35, and α uses ⟨√m⟩² = 0.44. Summed over the polar modes, α is 0.42, and with a mean phonon of 32 meV the length √(ħ/2mω) is 16.3 Å. The polaron is bound by 13.7 meV, and its mass is 0.38. With the band's anisotropy, the coupling is taken to add to the polaron's mass as α = 0.54 would in a round band. By direction and band, the masses run from about 0.15 to 1.3 or more, so one mass stands for them only roughly. Another valley at the zone-boundary point k = (1, 0, 0), 0.09 eV further from the gap, is left out.", "Holes, at a point near k = (0.76, 0, −0.1): the conductivity mass is 0.71, and α uses ⟨√m⟩² = 1.2. Summed over the polar modes, α is 0.61, and with a mean phonon of 35 meV the length √(ħ/2mω) is 9.7 Å. The polaron is bound by 21.3 meV, and its mass is 0.86. With the band's anisotropy, the coupling is taken to add to the polaron's mass as α = 1.05 would in a round band. By direction and band, the masses run from about 0.26 to 5.6 or more, so one mass stands for them only roughly. At 0.35 Å⁻¹ from this edge the band is still within 0.02 eV of it, where even the heaviest fitted mass would put it 0.08 eV away. So the band is flatter along that way than the model takes it to be, or has another valley there, and these carriers' values are rough.", "With so narrow a calculated gap, ε∞ and a light band's mass can be far off, and the polarons' values with them.", "The remaining notes are on the crystal's structure and ground state.", "Another structure of this formula, one built by analogy in space group Pmn2_1, lies 7 meV per atom below the crystal."]}, "run_times": {"this_property": ["r²SCAN+rVV10 finite-difference Γ-point phonons with their ground state (7 atoms, 128 k-points): 1.9 min on 16 vCPUs (Intel Xeon).", "r²SCAN DFPT permittivity and Born charges with their ground state (7 atoms, 128 k-points, 784-point k-mesh for the density and further k-points of its own for the field's response): 88 s on 16 vCPUs (AMD EPYC).", "r²SCAN+rVV10 single point with band energies, 2 runs (7 atoms, 128 k-points): 13 s (bands at 197 k-points) and 24 s (bands at 189 k-points) on 16 vCPUs (Intel Xeon).", "r²SCAN+rVV10 single point with band energies, 5 runs (7 atoms, 128 k-points): from 15 s (bands at 1 k-point) to 20 s (bands at 11 k-points) on 4 vCPUs (Intel Xeon), summing to 92 s.", "Together these used 70 vCPU-minutes."]}}